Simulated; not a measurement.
{"formula": "Li2ZrO3", "space_group": "C2/c", "property": "Bader charges", "method": {"name": "r²SCAN, with Bader's analysis of the density", "program": "our DFT code", "known_error": "In our tests on over 100 crystals, our DFT code's and VASP's mean charges of an element differed by 0.01 e in the median, and by about 0.3 e at most, in perchlorates, where our DFT code's match a calculation with all the electrons."}, "notes": ["A Bader charge is not an oxidation state: in a salt it's usually smaller, and in an alloy it also counts how the atoms share the space.", "Our own script averages the atoms' charges, and gives any maximum of the density on a bond between two like atoms of a non-metal or metalloid to those atoms.", "The remaining notes are on the crystal's structure and ground state.", "The gap in r²SCAN is typically 20 to 30% too narrow, by our tests."], "structure": {"cell": {"a": 5.371, "b": 9.034, "c": 5.397, "beta": 112.03}, "sites": [["Li", "4e", 0, 0.2413, 0.25], ["Li", "4e", 0, 0.925, 0.25], ["Zr", "4e", 0, 0.5913, 0.25], ["O", "4c", 0.25, 0.25, 0], ["O", "8f", 0.2309, 0.4243, 0.5127]], "relaxed_in": "r²SCAN", "starting_structure": "a calculated one from the Materials Project"}, "values": {"mean_charges_e": {"Li": 0.9, "Zr": 2.61, "O": -1.47}, "mean_basin_volumes_Å3": {"Li": 3.1, "Zr": 9.8, "O": 14.9}}, "ground_state": {"method": "r²SCAN", "program": "our DFT code", "energy_above_hull_meV_per_atom": 0, "magnetic_order": "none"}, "run_times": {"this_property": ["Our DFT code, r²SCAN single point with Bader charges (12 atoms, 288 k-points): 10 s on 4 vCPUs (AMD EPYC)."]}}